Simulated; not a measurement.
{"formula": "GdScS3", "space_group": "Pnma", "property": "magnetic ground state among collinear orders", "method": {"name": "r²SCAN", "program": "dft", "known_error": "On compounds whose moments are Gd's in our tests, it told rightly whether a magnet has a net moment or is an antiferromagnet in 74 of 88, and gave a net moment to 14 of the 68 antiferromagnets. Its competing phases and elements may have used one too. Put on one zero, their energies agreed within 0.13 meV per atom in nine of ten, but about one magnetic run in fifty ended in another state."}, "notes": ["The moments are spins alone, and a site's is that within a sphere whose radius is about 0.4 of its atom's shortest bond.", "The gap in r²SCAN is typically 20 to 30% too narrow, by our tests."], "caution": "Some of these results are doubtful; see the notes after them.", "values": {"magnetic_order": "antiferromagnetic", "kind_of_order_is_decided_in_this_method": false, "net_moment_μB_per_formula_unit": 0.0, "site_moments_μB": {"Gd": [6.97, -6.97]}, "list_of_orders": [{"order": "the ground state's order (spins opposed in none of the Gd–Gd pairs at 4.45 Å, all at 4.99 Å, none at 5.12 Å, all at 6.12 Å and none at 7.06 Å)", "energy_meV_per_magnetic_atom": -0.5}, {"order": "spins opposed in all of the Gd–Gd pairs at 4.45 Å, none at 4.99 Å, all at 5.12 Å, all at 6.12 Å and none at 7.06 Å", "energy_meV_per_magnetic_atom": -0.4}, {"order": "spins opposed in none of the Gd–Gd pairs at 4.45 Å, half at 4.99 Å, all at 5.12 Å, half at 6.12 Å and none at 7.06 Å", "energy_meV_per_magnetic_atom": -0.4}, {"order": "spins opposed in none of the Gd–Gd pairs at 4.45 Å, half at 4.99 Å, none at 5.12 Å, half at 6.12 Å and none at 7.06 Å", "energy_meV_per_magnetic_atom": -0.3}, {"order": "parallel spins", "energy_meV_per_magnetic_atom": 0}]}, "structure": {"cell": {"a": 7.055, "b": 9.525, "c": 6.418}, "sites": [["Gd", "4c", 0.0993, 0.25, 0.4611], ["Sc", "4a", 0, 0, 0], ["S", "4c", 0.4549, 0.25, 0.6396], ["S", "8d", 0.1855, 0.5681, 0.6769]], "relaxed_in": "r²SCAN", "starting_structure": "a measured one from the Crystallography Open Database"}, "ground_state": {"method": "r²SCAN", "program": "dft", "energy_above_hull_meV_per_atom": 0}, "notes_on_the_results": {"notes": ["By their coarse meshes of k-points, the list's energies can be several meV off.", "The lowest orders that were compared lie within 1 meV per magnetic atom of each other, so in this method the crystal would order only below about 10 K, if at all, unless other pairs of spins couple more strongly.", "The magnetic order is undecided, since the lowest states are too close to rank with confidence. One of them has a net moment of 3.5 μB per formula unit, and the values are for another. Spins are parallel out to 4.45 Å, and opposed in all of the Gd–Gd pairs at 4.99 Å and in none at 5.12 Å. The spins form alternating (010) layers, 4.8 Å apart. The pairs that S bridges at over 140° are Gd–S–Gd at 6.12 Å (151°), all opposed.", "This is the lowest state found from 13 collinear starts. The list's distances and energies, per Gd, are from rougher runs with fewer k-points, on the structure relaxed from parallel spins. With the full k-points, and relaxed only where that promised a gain, this state lies 0.5 meV per Gd below parallel spins. Relaxing this order promised next to no gain, so its structure is the one to which the parallel start relaxed. The gap depends on the order: in r²SCAN and on the same k-points, another state, with a net moment of 3.5 μB per formula unit, has a gap that is 0.07 eV narrower. In the rougher runs, an opposed order at −0.2 meV per Gd has a gap in r²SCAN that is 0.12 eV wider than parallel spins'. The list leaves out further states, from −0.2 up."]}}